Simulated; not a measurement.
{"formula": "Ca2Ni6As5", "space_group": "I4/mmm", "property": "orbital make-up of the electronic states", "method": {"name": "r²SCAN, with Löwdin's projections of the states", "program": "our DFT code", "known_error": "In our tests on 61 crystals, our DFT code and VASP agreed within 0.05 eV on a centre and 1 point on a share nine times in ten, but another choice of orbitals often changes a share by 10 to 60% of itself, and typically moves a centre by 0.1 eV, or by 0.3 for an early metal's d and 0.7 for a metal's p."}, "notes": ["Our DFT code projects the states on free atoms' orbitals, made orthogonal by Löwdin's method, and our own script averages over energy, so counts and shares are approximate.", "A shell's centre is the mean energy of the middle 80% of its filled states, over all its element's atoms, and its marks are the means around their 10% and 90% points. Its count includes its share of the bonds, so a formally empty shell has one too.", "Energies are from the Fermi level, and states are counted down to −12 eV, or −17 for As 4s and As 4p. A shell may have gaps between its marks, so its centre is a mean and needn't be a level. Weight in a distant band can pull a mark far out, and the centre too.", "Densities of states are of both spins, and are converged to about 5%, except beside narrow peaks and in dips. Those at the Fermi level are averaged over about 0.1 eV, so beside a steep edge they take in its tail.", "The rest of the states lies in shells that aren't named, such as most elements' outer s, or in no orbital, as between the atoms. Most metals' empty p shells aren't projected on, so their neighbours' counts and shares take in part of that weight.", "The empty d shell of Ca is projected on for the shares, and not for the counts.", "The d shell of Ca is wide enough to take in part of the neighbours' states, so its weight at the Fermi level can be too high."], "values": {"filled_shells": {"Ni 3d": {"electrons_per_atom": 8.9, "centre_eV": -2.05, "lower_mark_eV": -3.9, "upper_mark_eV": -0.7}, "As 4s": {"electrons_per_atom": 1.7, "centre_eV": -12.22, "lower_mark_eV": -13.4, "upper_mark_eV": -7.5}, "As 4p": {"electrons_per_atom": 4.0, "centre_eV": -4.54, "lower_mark_eV": -6.4, "upper_mark_eV": -1.5}}, "states_at_the_fermi_level_per_eV_per_atom": 0.61, "mean_states_per_eV_per_atom_in_ranges_from_the_fermi_level": {"−1.5 to 0 eV": 0.95, "−0.3 to 0 eV": 0.71, "0 to 0.3 eV": 0.48, "0 to 1.5 eV": 0.39}, "shares_at_the_fermi_level_percent": {"Ni 3d": 60, "As 4p": 24, "Ca 3d": 8, "As 4s": 3, "the rest": 6}, "states_at_the_fermi_level_per_eV_per_atom_of_its_element": {"Ca 3d": 0.32, "Ni 3d": 0.8, "As 4s": 0.04, "As 4p": 0.39}}, "structure": {"cell": {"a": 4.01, "c": 25.177}, "sites": [["Ca", "4e", 0, 0, 0.151], ["Ni", "4d", 0, 0.5, 0.25], ["Ni", "8g", 0, 0.5, 0.0515], ["As", "2a", 0, 0, 0], ["As", "4e", 0, 0, 0.2976], ["As", "4e", 0, 0, 0.4016]], "relaxed_in": "r²SCAN", "starting_structure": "a calculated one, made by putting other elements into a structure from the Materials Project or the Crystallography Open Database and relaxing it with the learned potential PET-OMat"}, "ground_state": {"method": "r²SCAN", "program": "our DFT code", "energy_above_hull_meV_per_atom": 30, "magnetic_order": "none"}, "notes_on_the_results": {"notes": ["Within 1.5 eV of the Fermi level the density of states, per eV and atom and averaged over about 0.1 eV, is highest (2.27) at −1.45 eV. It stays above half of that from −2.12 to −1.27 eV, which reaches beyond those 1.5 eV. Within 1.5 eV of the Fermi level it is lowest (0.33) at the upper end of that range."]}, "run_times": {"this_property": ["Our DFT code, r²SCAN single point with density of states, 2 runs (13 atoms, 9×9×9 k-mesh, 17×17×17 k-mesh for the density of states): 95 s to 1.8 min each on 16 vCPUs (Intel Xeon).", "Of these, the runs added for the analysis of the shells (methods run: r²SCAN) used 25 vCPU-minutes.", "Of these, the runs added for the analysis of the Fermi level (methods run: r²SCAN) used 29 vCPU-minutes.", "A calculation may also rest on runs that weren't added for it."]}}